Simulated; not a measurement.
{"formula": "Rb2GeS3", "space_group": "C2/m", "property": "electronic permittivity and Born charges", "method": {"name": "HSE06 perturbation theory, with the ions held, on the structure from r²SCAN+rVV10", "program": "dft", "known_error": "In our tests of HSE06 on 19 crystals without moments, the electronic permittivity was typically 2% from the measured one, and at worst 35% too low."}, "notes": ["The indices and the reflectance, at normal incidence, hold well below the gap and above the vibrations, and the polarisability is by Clausius and Mossotti's relation. A single permittivity is a mean over directions, and the single index and the reflectance follow from the mean electronic permittivity. The principal indices are listed lowest first, and the birefringence is their spread.", "Tensors have x along a and y in the plane of a and b, and a Born tensor is that of the atom at its site's listed position, with a row for each direction of the field. An element's sites are numbered in the structure's order.", "The structure's stability wasn't tested in HSE06.", "The remaining notes are on the crystal's structure and ground state.", "The gap in r²SCAN+rVV10 is typically 20 to 30% too narrow, by our tests."], "caution": "The crystal's structure or ground state is in some doubt; see the notes after the results.", "values": {"electronic_permittivity": 3.4, "refractive_index": 1.84, "principal_refractive_indices": [1.773, 1.845, 1.911], "birefringence": 0.138, "reflectance_below_the_gap": 0.088, "electronic_polarisability_Å3_per_formula_unit": 19.1, "electronic_permittivity_tensor": [[3.43, 0, 0.07], [0, 3.14, 0], [0.07, 0, 3.63]], "born_charges_e": [{"site": "Rb1", "mean": 1.25, "tensor": [[1.13, 0, 0.24], [0, 1.29, 0], [0.14, 0, 1.33]]}, {"site": "Rb2", "mean": 1.25, "tensor": [[1.29, 0, -0.15], [0, 1.23, 0], [-0.07, 0, 1.23]]}, {"site": "Ge", "mean": 2.43, "tensor": [[2.62, 0, 0.23], [0, 1.4, 0], [0.26, 0, 3.27]]}, {"site": "S1", "mean": -1.65, "tensor": [[-1.09, 0, -0.48], [0, -1.7, 0], [-0.49, 0, -2.16]]}, {"site": "S2", "mean": -1.65, "tensor": [[-2.4, 0, -0.15], [0, -1.11, 0], [-0.34, 0, -1.46]]}, {"site": "S3", "mean": -1.62, "tensor": [[-1.55, 0, 0.31], [0, -1.11, 0], [0.5, 0, -2.22]]}]}, "structure": {"cell": {"a": 13.328, "b": 6.864, "c": 9.581, "beta": 124.89}, "sites": [["Rb", "4i", 0.082, 0, 0.3626], ["Rb", "4i", 0.3059, 0, 0.1844], ["Ge", "4i", 0.3804, 0, 0.8144], ["S", "4g", 0, 0.2552, 0], ["S", "4i", 0.2035, 0, 0.7739], ["S", "4i", 0.3873, 0, 0.5949]], "relaxed_in": "r²SCAN+rVV10", "starting_structure": "a measured one from the Crystallography Open Database"}, "ground_state": {"method": "r²SCAN+rVV10", "program": "dft", "energy_above_hull_meV_per_atom": 0, "magnetic_order": "none"}, "notes_on_the_results": {"notes": ["The remaining notes are on the crystal's structure and ground state.", "Learned potentials relaxed some other structures of this formula and put them higher, and DFT didn't calculate them, so one may still be lower."]}, "run_times": {"this_property": ["HSE06 single point (12 atoms, 16 k-points): 6 s on 16 vCPUs (AMD EPYC).", "HSE06 DFPT permittivity and Born charges with their ground state (12 atoms, 16 k-points, 16-point k-mesh for the field's response in a reduced basis, 192-point k-mesh for the sum of the electric susceptibility, 2×2×2 k-mesh for the exact exchange in that response): 63 min on 32 vCPUs (Intel Xeon).", "Together these used 34 vCPU-hours."]}}